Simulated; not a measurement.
{"formula": "Bi2Se2S", "space_group": "Pnma", "property": "point defect", "of": {"defect": "interstitial H"}, "method": {"name": "r²SCAN+rVV10 supercell at one k-point, searched from several starting structures in PBEsol, corrected for its size, and set against HSE06's band edges", "program": "VASP 6.6.1, with our DFT code for the band edges and the permittivity, and pydefect 0.10.1 for the correction", "known_error": "Hydrogen's levels were 0.07 eV from measured ones on average in eight semiconductors; formation energies were 0.5 eV off for Schottky and Frenkel pairs, nearly all in halides, and a like calculation of neutral oxygen vacancies was 0.8 eV off."}, "notes": ["Charges from +1 to −1 were calculated, in a supercell of 60 atoms whose images lie 11.4 Å apart. There, at one mean-value k-point, away from Γ, VASP relaxed eleven defect structures with PBEsol, and then, with r²SCAN+rVV10, the best at each charge that the defect held. A relaxation stops, often at its first step in the second functional, once it is predicted to gain under 4 meV more in the first or 8 meV in the second, and that gain is counted. One that runs out of steps may have up to 50 meV left. The size correction (after Kumagai and Oba) uses a static permittivity of 21 to 110 by axis.", "Only its likeliest places were calculated, so a lower one may have been missed. Only the nearest neighbours are listed, so longer bonds may be left out.", "The remaining notes are on the crystal's structure and ground state.", "Without spin–orbit coupling, the gap in r²SCAN+rVV10 of a compound of Pb, Bi or Po can be far wider than the real one, as it is in PbTe and Bi₂Te₃.", "With spin–orbit coupling a gap in r²SCAN+rVV10 is usually too narrow, so it needn't be nearer the real one than the gap without."], "caution": "The crystal's structure or ground state is in some doubt; see the notes after the results.", "structure": {"cell": {"a": 11.651, "b": 4.084, "c": 11.366}, "sites": [["Bi", "4c", 0.0131, 0.25, 0.1656], ["Bi", "4c", 0.3387, 0.25, 0.9627], ["Se", "4c", 0.0526, 0.25, 0.6337], ["Se", "4c", 0.2217, 0.25, 0.2994], ["S", "4c", 0.3815, 0.25, 0.5546]], "relaxed_in": "r²SCAN+rVV10", "starting_structure": "a calculated one from the Materials Project"}, "values": {"host_band_gap_eV": 1.54, "stable_charges": [1, -1], "transition_levels": [{"charges": "+1/-1", "above_valence_band_eV": 1.34, "below_conduction_band_eV": 0.19}], "formation_energy_with_fermi_level_at_valence_band_top_eV": {"+1": -0.13, "-1": 2.56}, "formation_energy_with_fermi_level_in_mid_gap_eV": 0.64, "growth_for_these_energies": {"favours_the_defect": "most", "chemical_potentials_from_elements_at_0_K_eV": {"H": -0.71}, "in_equilibrium_with": ["H₂ gas at 1000 K and 1 bar"]}}, "ground_state": {"method": "r²SCAN+rVV10", "program": "our DFT code", "energy_above_hull_meV_per_atom": 9, "magnetic_order": "none"}, "notes_on_the_results": {"notes": ["Aligned by the mean electrostatic potential, HSE06's valence-band top lies 0.21 eV below r²SCAN+rVV10's, and its conduction-band bottom 0.07 eV above r²SCAN+rVV10's, whose gap is 1.26 eV with the supercell's settings. These values leave out spin–orbit coupling, which narrows the ground state's gap by 0.47 eV. Unless it is said below, a deep level stays put while those edges move, so its depth changes by that edge's shift.", "The level (+1/−1) takes more than one electron at once (negative U), and there the charge 0 lies 0.19 eV higher by a hydrogen-like estimate.", "At a charge of +1, it has 1 S at 1.36 Å. At a charge of −1, it has 1 Bi at 1.92 Å.", "H₂ is taken as no richer than at 1000 K and 1 bar, and all else is at 0 K. Steam and hydrogen's other gaseous compounds are counted only as solids at 0 K, so in a crystal that hydrogen reduces easily the true formation energy is higher. With the Fermi level less than 0.13 eV above the valence-band top its energy is below zero, so it would form until it had pushed the Fermi level back.", "The remaining notes are on the crystal's structure and ground state.", "The crystal lies 9 meV per atom above another structure of this formula, one built by analogy with a form of Bi₂Te₂S, in space group R-3m.", "The ground state's band edges weren't searched for again with spin–orbit coupling, so its gap with that may be too wide."]}, "run_times": {"this_property": ["Our DFT code, r²SCAN single point, 2 runs (20 atoms): 18 s (20 k-points) and 24 s (84 k-points) on 4 vCPUs.", "Our DFT code, r²SCAN single point with band energies, 3 runs (20 atoms, 20 k-points): from 26 s (bands at 24 k-points) to 33 s (bands at 18 k-points) on 4 vCPUs (Intel Xeon), summing to 91 s.", "Our DFT code, HSE06 single point with band energies (20 atoms, 32 k-points, bands at 4 k-points): 3.4 min on 32 vCPUs (AMD EPYC).", "Our DFT code, r²SCAN single point with band energies (20 atoms, 63 k-points, bands at 4 k-points): 36 s on 4 vCPUs (AMD EPYC).", "Our DFT code, r²SCAN DFPT Γ-point phonons, permittivity and Born charges with their ground state (20 atoms, 40 k-points, further k-points of its own for the field's response): 3.8 min on 16 vCPUs (AMD EPYC).", "pydefect, finite-size charge corrections, 11 runs: 3 to 4 s each on 4 vCPUs (AMD EPYC), summing to 43 s.", "Its runs, timed or not, include those on the perfect crystal, and any on an element, but not those behind its hull of competing phases."]}}